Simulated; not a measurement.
{"layers_of": "vtms", "formula": "SiC5H12", "series": "Only the coverage changes.", "abbreviations": {"vtms": "vinyltrimethylsilane, SiC5H12"}, "face": "η₂-CuAl(001)", "about": "Part of a network of reactions for the thermal atomic layer deposition of CuAl on itself. The slab was cut from the crystal at rev-vdW-DF2's lattice (a = 12.064, b = 4.085, c = 6.914 Å), and is 11.3 Å thick, with its lowest 70% of atoms held and Al and Cu outermost. That cell is monoclinic, with β = 124.9°. In rev-vdW-DF2 it had the lowest surface energy of 43 endings of 6 low-index faces that aren't polar, each in its smallest cell, at chemical potentials midway between those of the film's equilibria with its two neighbouring solids. In rev-vdW-DF2's tests of this slab with Cl, CO and an adatom, a finer k-mesh than the energies' moved an energy of adsorption by up to 0.02 eV (1.6%), a wider cell (where the site was the same) by 0.01 eV (1.1%), and more held layers by 0.05 eV (3.6%), where the percentages are of those energies' mean size. The film is taken to be this form of the crystal, though it may grow in another, or be amorphous.", "method": "Plane-wave PAW DFT in our DFT code. rev-vdW-DF2 made the structures and vibrations, from starts that learned potentials proposed, and r²SCAN+rVV10, optB88-vdW and RPBE are single points on those structures. optB88-vdW is close kin to rev-vdW-DF2, so their agreement shows little. RPBE has no dispersion, so it binds large fragments too weakly, to the slab and to each other. A star marks what is adsorbed. Energies are electronic, with no zero-point energy unless they say so. PET-MAD ran with D3 dispersion. The slab is Al60Cu55, with its lowest 80 atoms held, in a cell of 1.23 nm² by 30 Å, with a dipole correction. Its k-mesh is 2×2 shifted for structures and 3×3 shifted for energies, which are extrapolated from a Gaussian smearing of 0.2 eV. Each energy had a search for lower electronic states. rev-vdW-DF2's also tested for a magnet, and the other methods have spin only where it found one. Each layer is the lowest that was found with every copy whole and touching the slab, and with no atom of the slab over about 1.8 Å from its site. It has to repeat with the cell, so an order that doesn't fit is missed. Copies may not come within bonding distance, of about 1.25 single bonds, except by metal, Si or B atoms, or as bare P. Nothing here tests a layer against breaking up, or against a compound of the film. The cell holds only a few copies, and some counts can't pack evenly in it. So where the binding jumps, and by how much, depends on the cell as well as on the ligand. ", "known_errors": ["Against 9 binding energies of H, O and small molecules on Ru, Rh and Ir, derived from measurements, the mean absolute error was 0.33 eV (29% of the mean size) in rev-vdW-DF2, 0.49 (43%) in r²SCAN+rVV10, 0.33 (29%) in optB88-vdW and 0.29 (25%) in RPBE. In rev-vdW-DF2, all of them were too strong. RPBE's error is mostly that of NH₃ and two alkanes, which it binds too weakly or not at all. In rev-vdW-DF2, 7 differences between them of over 0.2 eV (0.61 on average) were 25% off, and 100% had the right sign. So rev-vdW-DF2 missed our pass mark (0.2 eV and 25%, with differences under 50% off and 85% right in sign). Trends between faces are barely tested. No measured case had a halogen, a precursor or a large ligand, or was on Mo or a compound.", "Against the 7 densest layers seen in vacuum on Ru and Rh, the mean absolute error was 0.10 of a layer (17% of the mean size) in rev-vdW-DF2, 0.14 (23%) in r²SCAN+rVV10, 0.10 (17%) in optB88-vdW and 0.08 (14%) in RPBE. Ours end where one more molecule binds by under 30 kT, partly at assumed temperatures, and Cl's and Br's were 56% and 31% too dense in rev-vdW-DF2, though slow sticking may limit the measured ones. Against 2 measured falls of binding with coverage on Ru, the mean absolute error was 0.18 eV (41% of the mean size) in rev-vdW-DF2, 0.15 (34%) in r²SCAN+rVV10, 0.18 (40%) in optB88-vdW and 0.07 (16%) in RPBE. So rev-vdW-DF2 met our pass mark (20% in the layers, and 0.2 eV and 50% in the falls). No measured case was of a large ligand, or on Mo or a compound.", "For 42 random fragments and faces, a search twice as long from another seed differed by 0.010 eV a copy on average over 216 counts (4% of their mean change with coverage), and 0.24 at worst, where no atom of the slab had moved by over 0.8 Å. Where one had, it was 0.037 eV a copy on average over 69 counts (11% of their mean change with coverage), and 0.23 at worst.", "In 54 random cases with no spin in the narrower cells, VASP's r²SCAN+rVV10 gave the changes in a copy's mean energy with coverage within 0.011 eV of this program's on average (2.4% of their mean size), and 0.05 eV at worst."], "search": "At each count the learned potential PET-MAD began 48 to 96 relaxations, of ordered and random arrangements and of changes to the lowest. Another learned potential also ranked the lowest, with short anneals. DFT relaxed up to 4 of each count, and a lower one may exist.", "reaction": "vtms(g) → vtms*", "how_to_read": "A further copy's energy is the mean for those added since the row before. Structures have z from the clean slab's highest atom, and leave out H. Distances between copies leave out H.", "clean_face_in_rev-vdW-DF2": {"sides_Å": [[11.86, 0.0], [-5.73, 10.39]], "repeats_of_its_smallest_cell": 5, "work_function_eV": 4.09, "highest_atoms_Å": "Cu -0.30 7.53 -1.24; Cu -3.82 9.61 -1.24; Cu 3.22 5.45 -1.24; Cu 6.74 3.37 -1.24; Cu 10.25 1.30 -1.24; Cu 7.70 0.99 -1.13; Cu 4.18 3.06 -1.13; Cu 5.49 9.30 -1.13; Cu -2.85 7.22 -1.13; Cu 0.66 5.14 -1.13; Al -1.62 9.31 -0.19; Al 0.59 1.00 -0.19; Al 1.90 7.24 -0.19; Al 5.42 5.16 -0.19; Al 8.94 3.08 -0.19; Cu 0.84 9.46 -0.05; Cu 3.05 1.15 -0.05; Cu 4.36 7.38 -0.05; Cu 7.88 5.30 -0.05; Cu -0.47 3.23 -0.05; Al 5.52 1.32 0.00; Al 2.00 3.39 0.00; Al 3.31 9.63 0.00; Al 6.83 7.55 0.00; Al -1.51 5.47 0.00"}, "layers": [{"copies": 1, "per_nm²": 0.8, "each_further_copy_eV": {"rev-vdW-DF2": -1.67, "r²SCAN+rVV10": -1.67, "optB88-vdW": -1.82, "RPBE": -0.66, "range": "1.16 eV, 80% of their mean size (0.15 eV without RPBE)", "signs": "agree"}, "in_rev-vdW-DF2": {"copies_by_their_bonds": {"C to 1 Al (×2)": 1}, "bonds_to_the_slab_Å": {"C–Al": "2.03"}, "mean_bader_charge_e": -1.35, "work_function_eV": 4.26, "largest_move_of_a_slab_atom_Å": 0.56, "structure_Å": "C -0.56 6.28 2.04; C 0.98 6.32 2.05; Si 1.69 7.15 3.59; C 1.20 8.97 3.66; C 3.57 7.00 3.58; C 1.04 6.29 5.14"}}, {"copies": 2, "per_nm²": 1.6, "each_further_copy_eV": {"rev-vdW-DF2": -1.69, "r²SCAN+rVV10": -1.67, "optB88-vdW": -1.91, "RPBE": -0.49, "range": "1.42 eV, 99% of their mean size (0.24 eV without RPBE)", "signs": "agree"}, "mean_of_all_copies_eV": {"rev-vdW-DF2": -1.68, "r²SCAN+rVV10": -1.67, "optB88-vdW": -1.86, "RPBE": -0.58}, "in_rev-vdW-DF2": {"copies_by_their_bonds": {"C to 1 Al (×2)": 2}, "bonds_to_the_slab_Å": {"C–Al": "2.03"}, "to_the_nearest_other_copy_Å": "4.14", "mean_bader_charge_e": -1.33, "work_function_eV": 4.34, "largest_move_of_a_slab_atom_Å": 0.56, "structure_Å": "C 11.47 0.16 2.04; C 9.92 0.09 2.04; Si 9.24 -0.78 3.57; C 9.81 -2.57 3.63; C 7.35 -0.74 3.56; C 9.83 0.11 5.13; C -1.87 8.04 2.04; C -1.20 6.65 2.04; Si -1.62 5.63 3.57; C -1.15 6.58 5.13; C -0.67 4.00 3.56; C -3.47 5.26 3.62"}}, {"copies": 3, "per_nm²": 2.4, "each_further_copy_eV": {"rev-vdW-DF2": -1.38, "r²SCAN+rVV10": -1.34, "optB88-vdW": -1.66, "RPBE": 0.2, "range": "1.86 eV, 162% of their mean size (0.32 eV without RPBE)", "signs": "differ, but only by RPBE's"}, "mean_of_all_copies_eV": {"rev-vdW-DF2": -1.58, "r²SCAN+rVV10": -1.56, "optB88-vdW": -1.8, "RPBE": -0.32}, "in_rev-vdW-DF2": {"copies_by_their_bonds": {"C to 1 Al (×2)": 3}, "bonds_to_the_slab_Å": {"C–Al": "2.02 to 2.04"}, "to_the_nearest_other_copy_Å": "3.59 to 3.79", "mean_bader_charge_e": -1.32, "work_function_eV": 4.41, "largest_move_of_a_slab_atom_Å": 0.62, "structure_Å": "C 1.03 -1.58 2.02; C 0.24 -0.25 2.02; Si 0.51 0.80 3.56; C 0.13 -0.21 5.10; C -0.65 2.29 3.51; C 2.29 1.40 3.67; C -0.68 6.21 2.03; C 0.82 6.60 2.13; Si 1.00 7.88 3.54; C -0.51 9.01 3.64; C 2.47 9.07 3.41; C 1.10 6.93 5.17; C 5.81 2.41 2.01; C 5.18 3.82 2.08; Si 5.79 4.76 3.59; C 7.64 5.13 3.46; C 4.81 6.37 3.71; C 5.50 3.76 5.16"}}, {"copies": 4, "per_nm²": 3.2, "each_further_copy_eV": {"rev-vdW-DF2": -0.07, "r²SCAN+rVV10": -0.1, "optB88-vdW": -0.35, "RPBE": 2.48, "range": "2.83 eV, 377% of their mean size (0.28 eV without RPBE)", "signs": "differ, but only by RPBE's"}, "mean_of_all_copies_eV": {"rev-vdW-DF2": -1.2, "r²SCAN+rVV10": -1.19, "optB88-vdW": -1.43, "RPBE": 0.38}, "in_rev-vdW-DF2": {"copies_by_their_bonds": {"C to 1 Al (×2)": 4}, "bonds_to_the_slab_Å": {"C–Al": "2.02 to 2.06"}, "to_the_nearest_other_copy_Å": "3.29 to 3.45", "mean_bader_charge_e": -1.3, "work_function_eV": 4.51, "largest_move_of_a_slab_atom_Å": 0.69, "structure_Å": "C 6.06 10.22 1.84; C 4.55 10.28 2.07; Si 4.06 9.36 3.65; C 4.70 10.20 5.21; C 2.20 9.21 3.80; C 4.84 7.65 3.58; C 4.17 4.81 1.84; C 3.19 3.64 2.02; Si 2.52 3.74 3.78; C 1.52 2.22 4.25; C 1.52 5.31 4.00; C 3.95 3.78 5.01; C -1.30 6.60 1.96; C -2.13 7.89 2.07; Si -2.01 8.66 3.81; C -0.97 7.62 4.98; C -3.68 8.84 4.65; C -1.22 10.36 3.68; C 6.35 2.34 1.97; C 7.88 2.34 2.07; Si 8.39 3.35 3.58; C 7.74 5.11 3.45; C 10.26 3.35 3.75; C 7.69 2.64 5.18"}}, {"copies": 5, "per_nm²": 4.1, "mean_of_all_copies_eV": {"rev-vdW-DF2": -0.14, "r²SCAN+rVV10": -0.17, "optB88-vdW": -0.33, "RPBE": 1.73}, "in_rev-vdW-DF2": {"copies_by_their_bonds": {"C to 1 Al (×2)": 4, "C to 1 Al; C to 1 Al and 1 Cu": 1}, "bonds_to_the_slab_Å": {"C–Al": "1.98 to 2.50", "C–Cu": "2.06"}, "to_the_nearest_other_copy_Å": "3.01 to 3.13", "mean_bader_charge_e": -1.21, "work_function_eV": 4.4, "largest_move_of_a_slab_atom_Å": 1.49, "structure_Å": "C 2.20 4.04 2.25; C 1.81 5.47 2.73; Si 2.21 5.79 4.63; C 4.02 5.75 5.18; C 1.72 7.37 5.56; C 1.28 4.49 5.68; C -1.24 6.39 1.58; C -2.16 7.52 2.02; Si -1.43 7.83 3.76; C -1.36 6.11 4.58; C -2.25 8.72 5.23; C 0.22 8.59 3.25; C 10.73 3.13 1.84; C 9.26 3.32 2.18; Si 8.88 2.38 3.76; C 10.39 2.35 4.90; C 7.64 3.31 4.83; C 8.53 0.62 3.20; C 6.29 10.36 1.72; C 6.88 8.97 1.93; Si 6.07 8.22 3.45; C 6.98 6.68 4.01; C 4.31 7.85 2.88; C 5.98 9.41 4.91; C 5.60 4.09 2.12; C 5.23 2.61 2.19; Si 4.69 1.67 3.77; C 3.72 2.65 5.03; C 3.32 0.60 3.01; C 5.82 0.81 5.03"}}], "denser_layers": "The search stopped once further copies bound over 3.5 eV more weakly than a lone one on PET-MAD. Beyond 4 in the cell further copies are unbound against vtms(g) in every method, so those rows are forced packings. A real layer may saturate well before that, or take up more by rebuilding the face further.", "whether_the_methods_agree_on_further_copies": {"margin_eV": 0.05, "on_each_member's_sign": {"agree": 2, "disagree": 2}, "on_each_pair's_order": {"agree": 5, "disagree": 1}}, "doubts": ["Some of these results are doubtful; see the notes after them."], "notes_on_the_results": {"doubts": ["With 5 in the cell, atoms of the slab move by up to 1.5 Å, which the listed structures don't show. So those energies include a lifting of atoms or a rebuilding of the face, which wasn't searched for itself. They can lie several eV a cell above the lowest, so no further copy's energy is listed between such a row and the next."]}, "run_times": ["a search for a fragment's layers with the learned potential PET-MAD (205 atoms): 4,269 s on 16 vCPUs (Intel Xeon).", "anneals by molecular dynamics, and relaxations with a learned potential, and not DFT, 5 runs (133 to 205 atoms): 101 to 163 s each on one shared H100.", "relaxations with a learned potential, and not DFT, 5 runs (133 to 205 atoms): 2 to 6 s each on one shared H100.", "rev-vdW-DF2 relaxation of a slab in our DFT code, 18 runs (115 to 205 atoms): 91 to 955 s each on 16 vCPUs (AMD EPYC, Intel Xeon).", "rev-vdW-DF2 single point on a slab in our DFT code, with a search for lower electronic states, 6 runs (115 to 187 atoms): 36 to 1,616 s each on 16 vCPUs (AMD EPYC, Intel Xeon).", "r²SCAN+rVV10 single point on a slab in our DFT code, with a search for lower electronic states, 5 runs (115 to 187 atoms): 228 to 961 s each on 16 vCPUs (AMD EPYC, Intel Xeon).", "optB88-vdW single point on a slab in our DFT code, with a search for lower electronic states, 5 runs (115 to 187 atoms): 77 to 248 s each on 16 vCPUs (AMD EPYC, Intel Xeon).", "RPBE single point on a slab in our DFT code, with a search for lower electronic states, 5 runs (115 to 187 atoms): 56 to 206 s each on 16 vCPUs (AMD EPYC, Intel Xeon).", "rev-vdW-DF2 single point on a slab in our DFT code, with a search for lower electronic states (205 atoms): 1,085 s on 32 vCPUs (Intel Xeon).", "r²SCAN+rVV10 single point on a slab in our DFT code, with a search for lower electronic states (205 atoms): 163 s on 32 vCPUs (AMD EPYC).", "optB88-vdW single point on a slab in our DFT code, with a search for lower electronic states (205 atoms): 132 s on 32 vCPUs (Intel Xeon).", "RPBE single point on a slab in our DFT code, with a search for lower electronic states (205 atoms): 39 s on 32 vCPUs (AMD EPYC)."]}